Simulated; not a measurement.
{"formula": "CsF", "space_group": "Fm-3m", "property": "the elastic constants, and the bulk, shear and Young's moduli, in a hybrid", "method": {"name": "small strains in a hybrid, starting from the crystal as relaxed in r²SCAN0", "program": "dft", "run_in": "r²SCAN0", "as_run": ["The DFT code strained the relaxed crystal in r²SCAN0. Its stresses are corrected for a coarse k-mesh by runs of r²SCAN."], "in_general": "The crystal is strained slightly along each independent direction, in the hybrid that relaxed it and its own magnetic order. Each cell's atoms are relaxed on a coarse k-mesh, and r²SCAN's change of stress on a fine one corrects for that, except in a magnetic or correlated insulator, or where a strain nearly closes r²SCAN's gap. The moduli are Hill's means at 0 K. The DFT code relaxes the crystal and each strained cell's atoms, and gives the stresses. Our own scripts combine them and fit the constants."}, "notes": ["The DFT code strained the relaxed crystal in r²SCAN0. Its stresses are corrected for a coarse k-mesh by runs of r²SCAN."], "values": {"bulk_modulus_in_GPa": 27, "shear_modulus_in_GPa": 11, "Young's_modulus_in_GPa": 29}, "structure": {"cell": {"a": 5.985}, "sites": [["Cs", "4a", 0, 0, 0], ["F", "4b", 0.5, 0.5, 0.5]], "relaxed_in": "r²SCAN0", "starting_structure": "a measured one from the Crystallography Open Database"}, "notes_on_the_results": {"notes": ["Elastic constants in GPa (atoms relaxed under strains of about 1%): C₁₁ = 52.8, C₁₂ = 14.0, C₄₄ = 7.4.", "A polycrystal, by Hill's mean: bulk modulus 26.9 GPa, shear modulus 11.0 GPa, Young's modulus 29.1 GPa, Poisson's ratio 0.32.", "Held at the hybrid's lattice and not its own, and with its atoms relaxed, r²SCAN gives a bulk modulus of 27.8 GPa and a shear modulus of 10.9 GPa."]}, "run_times": {"this_calculation": ["r²SCAN relaxation in a fixed cell for the elastic constants, 3 runs (2 atoms, 7×7×7 k-mesh, 1 step): 1 to 3 s each on 4 vCPUs (AMD EPYC), summing to 6 s.", "r²SCAN0 relaxation in a fixed cell for the elastic constants, 2 runs (2 atoms, 4×4×4 k-mesh, 1 step): 5 s each on 16 vCPUs (AMD EPYC).", "r²SCAN single point for the elastic constants, 4 runs (2 atoms): from 1 s (4×4×4 k-mesh) to 2 s (7×7×7 k-mesh) on 4 vCPUs (AMD EPYC), summing to 6 s.", "Together these used 3.5 vCPU-minutes."]}}